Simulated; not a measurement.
{"formula": "EuHfRh2", "space_group": "P4/mmm", "property": "magnetic ground state among collinear orders", "method": {"name": "r²SCAN", "program": "dft", "known_error": "On compounds whose moments are Eu's in our tests, it told rightly whether a magnet has a net moment or is an antiferromagnet in 40 of 65, gave a net moment to 25 of the 51 antiferromagnets, and gave moments to all 6 that have no magnetic order. Its competing phases and elements may have used any of our builds. Put on one zero, their energies agreed within 0.13 meV per atom in nine of ten, but about one magnetic run in fifty ended in another state."}, "notes": ["The moments are spins alone, and a site's is that within a sphere whose radius is about 0.4 of its atom's shortest bond.", "The values with spin–orbit coupling rest on a further run, with no atom moved and the spins started along c. All the others leave it out.", "The polarisation is averaged over about 0.1 eV.", "Eu's filled 4f levels lie too high, and can add states of one spin at the Fermi level, so the polarisation may be far too large.", "r²SCAN puts Eu's filled 4f levels too high, which narrows the gap of a compound of divalent Eu or closes it, and its volume can be 5% too small.", "r²SCAN can choose the wrong magnetic order in a metal."], "caution": "Some of these results are doubtful; see the notes after them.", "values": {"magnetic_order": "ferromagnetic", "kind_of_order_is_decided_in_this_method": true, "net_moment_μB_per_formula_unit": 6.94, "magnetisation_T": 1.05, "site_moments_μB": {"Eu": 6.8, "Rh": -0.11}, "spin_polarisation_at_fermi_level_percent": 42, "with_spin_orbit": {"sizes_of_spin_moments_μB": {"Eu": 6.76}, "net_spin_moment_μB_per_formula_unit": 6.88}, "without_it_on_the_same_k_points": {"sizes_of_spin_moments_μB": {"Eu": 6.8}, "net_spin_moment_μB_per_formula_unit": 6.93}, "list_of_orders": [{"order": "parallel spins", "energy_meV_per_magnetic_atom": 0}, {"order": "spins opposed in none of the Eu–Eu pairs at 3.26 Å, none at 4.61 Å and half at 7.26 Å", "energy_meV_per_magnetic_atom": 12.2}, {"order": "spins opposed in half of the Eu–Eu pairs at 3.26 Å, all at 4.61 Å and none at 7.26 Å", "energy_meV_per_magnetic_atom": 13.9}, {"order": "spins opposed in half of the Eu–Eu pairs at 3.26 Å, all at 4.61 Å and all at 7.26 Å", "energy_meV_per_magnetic_atom": 17.0}, {"order": "spins opposed in all of the Eu–Eu pairs at 3.26 Å, none at 4.61 Å and none at 7.26 Å", "energy_meV_per_magnetic_atom": 37}]}, "structure": {"cell": {"a": 3.257, "c": 7.27}, "sites": [["Eu", "1a", 0, 0, 0], ["Hf", "1b", 0, 0, 0.5], ["Rh", "2h", 0.5, 0.5, 0.2927]], "relaxed_in": "r²SCAN", "starting_structure": "a calculated one from the Alexandria database"}, "ground_state": {"method": "r²SCAN", "program": "dft", "energy_above_hull_meV_per_atom": 0}, "notes_on_the_results": {"notes": ["By their coarse meshes of k-points, the list's energies can be several meV off.", "This is the lowest state found from eight collinear starts. The list's distances and energies, per Eu, are from rougher runs with fewer k-points, on the structure relaxed from parallel spins. With the two compared states relaxed and with the full k-points, the best other state of short period (spins opposed in half of the pairs at 3.26 Å, all at 4.61 Å and none at 7.26 Å) lies 14.6 meV per Eu higher. An order that turns over less often, as with two layers up and two down, or unevenly, as with one spin in four, lies closer to parallel spins, at +13.6 meV per Eu with the full k-points, but isn't counted as the best other state. The list leaves out further states, from +17.8 up.", "Spin–orbit coupling takes the ground state's density of states at the Fermi level from 0.56 to 0.74 per eV per atom. So large a change may come from a sharp peak, and is then unreliable."]}}